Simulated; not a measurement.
{"material": "A free film of polar orthorhombic (Pca2₁) ZrO2 with (011) faces, 6 layers of cations thick, at its crystal's own lattice, with 1 × (OH⁻ added on the polarisation's positive face and H⁺ added on its negative one) in the cell", "series": ["A free film of polar orthorhombic (Pca2₁) ZrO2 with (011) faces, at its crystal's own lattice, with 1 × (OH⁻ added on the polarisation's positive face and H⁺ added on its negative one) in the cell. What changes is the thickness.", "A free film of polar orthorhombic (Pca2₁) ZrO2 with (011) faces, 6 layers of cations thick, at its crystal's own lattice. What changes is what cancels the polarisation's bound charge.", "A free film of a compound in the phase polar orthorhombic (Pca2₁) with (011) faces, 6 layers of cations thick, at its crystal's own lattice, with 1 × (OH⁻ added on the polarisation's positive face and H⁺ added on its negative one) in the cell. What changes is the compound."], "method": "Plane-wave PAW DFT in VASP 6.6.1, with static nuclei and a 600 eV cutoff, on a neutral periodic film of Zr12O25H2 with 14 Å of vacuum and a dipole correction. It was cut from the crystal's r²SCAN+rVV10 structure (indexed on a cell of 5.273, 5.062 and 5.085 Å at 90.0°, 90.0° and 90.0°), with a face of 5.273 × 7.175 Å at 90.0°. Energies are on a 2×1 k-mesh that is shifted off Γ. Levels are on a 2×2 one with Γ, which can miss a band's edge, and so are HSE06's energies, as differences from r²SCAN+rVV10's. One-shot HSE06 is HSE06's energy and levels on r²SCAN+rVV10's orbitals, without self-consistency. There is no vibrational energy, substrate or electrode. The learned potential PET-MAD, with an electrostatic term of ours, relaxed 792 arrangements of a face on 1 cut of the crystal, with the inside held, and then 30 whole films. It also relaxed 2 starts made from the forms that like films take at another thickness or strain, in a smaller cell or in a like compound. With steps from PET-MAD, r²SCAN+rVV10 relaxed 3 structures, and this is the lowest that keeps the phase. The others ended +0.02 and +0.10 eV from it. No larger cell was searched, and no other phase unless this film or a like one fell into it. Every atom was free, with no symmetry. The other functionals' values are single points on that structure and on its crystal's. By our own marks, a film keeps its phase if at most a twentieth of its middle layers' bonds break, as few are new, and as vectors they lie within 0.35 Å of the crystal's on average. A bond that moves by over 1.2 Å counts as broken.", "known_errors": ["We have no measured energy for this sort of ending.", "The crystals' ionisation energies in HSE06, one-shot or self-consistent, against 9 from photoemission on oxides and GaN: 7% off on average (our mark is 10%), and 3 are too large in size; the changes between them are 71% off (mark 50%), and 24 of 27 go the right way. This missed our marks.", "A search with twice the effort, from another seed, found a lower form, by over 0.02 J/m², in 3 of 34 films with an ending or moved ions that keep their phase. The largest gain was 0.09 J/m², or 8% of their mean surface energy.", "The records give the forms so found, but a film with no such start may have missed as much.", "With hydrogen on the faces, the levels depend on which of several nearly tied arrangements is lowest. In 33 of our first 94 watered films with several forms, those within 0.1 eV of each other differed by over 0.5 eV in the vacuum's step, and by up to 1.9 eV, or 30% of an ionisation energy.", "In PBEsol, Quantum ESPRESSO's energies for each area differ from VASP's by 1.1% on average, in 82 of our bare films.", "On average over the 319 of our bare ZrO2 films that had both, one-shot HSE06 differs from self-consistent HSE06 by 0.2% in the energy for each area, +0.05 eV (+0.6%) in the ionisation energy and +0.12 eV (+2.4%) in the gap."], "doubts": ["Some of these results are doubtful; see the notes after them."], "thickness_at_the_crystal's_density_nm": 1.08, "r²SCAN+rVV10_phase": "Of the 53 bonds that its middle has as cut, it has broken 0, and it has made 1 new. As vectors they lie 0.15 Å from the crystal's. The coordination there is 6.7. So it keeps its phase.", "energies": {"about": "The film's energy over that of its crystal and the gases, for the area of its two faces, so it's their mean. The cell takes up 1 H2O, as free molecules at 0 K.", "surface_energy_J_per_m2": {"r²SCAN+rVV10": 1.342, "r²SCAN": 1.131, "PBEsol": 1.053, "LDA": 1.213, "one-shot HSE06": 1.052, "HSE06": 1.05, "spread_as_percent_of_the_main_value": 22}, "the_compound's_usual_phase": "monoclinic (P2₁/c)", "the_film's_energy_over_that_phase's_crystal_and_the_gases_meV_per_cation": {"r²SCAN+rVV10": 562.9, "r²SCAN": 495.2, "PBEsol": 466.6, "LDA": 517.7, "one-shot HSE06": 476.6, "HSE06": 475.9}, "its_own_crystal's_part_of_that_meV_per_cation": {"r²SCAN+rVV10": 34.8, "r²SCAN": 50.0, "PBEsol": 52.3, "LDA": 40.1, "one-shot HSE06": 62.4, "HSE06": 62.7}, "energy_of_the_change_from_the_bare_film_eV": {"for": "each pair of charges", "r²SCAN+rVV10": -3.148, "r²SCAN": -2.992, "PBEsol": -2.889, "LDA": -3.31, "one-shot HSE06": -2.807, "HSE06": -2.815, "methods_agree_on_the_sign": "yes"}}, "r²SCAN+rVV10_stress": {"about": "The film's stress beyond its crystal's, as the mean of its two faces. It's positive where a face would shrink, and x is along the cell's first axis.", "surface_stress_N_per_m": {"xx": -0.05, "yy": 3.61, "xy": 0.14}}, "r²SCAN+rVV10_polarisation": {"the_crystal's_bound_charge_by_formal_charges": "0.91 e on each face of the cell (39 μC/cm²), positive on the bottom", "opposite_charge_of_the_moved_ions_e": 1, "cations'_mean_shift_against_the_anions_along_x_y_and_the_normal_A": {"in_the_crystal": [0.0, 0.205, -0.204], "in_the_film's_middle": [0.019, 0.238, -0.21]}, "about_that_shift": "The film's is the crystal's, plus the mean change in each middle cation's offset from the centre of the 8 anions that are its nearest in the unstrained crystal.", "that_shift_in_the_middle_along_the_crystal's_as_percent_of_it": 110}, "levels_eV": {"the_top's_vacuum_over_the_bottom's": {"r²SCAN+rVV10": -1.02, "r²SCAN": -1.03, "PBEsol": -0.89, "LDA": -0.86, "HSE06": -1.18}, "about_the_edges": "Against the vacuum beside each face. The film's own edges are its last filled and first empty levels, wherever in the film they lie. The crystal's edges are those of the bulk, placed by the mean potential at the middle layers' cations, so they leave out surface states and confinement.", "the_film's_own_edges": {"r²SCAN+rVV10": {"top": {"ionisation_energy": 5.88, "electron_affinity": 1.99}, "bottom": {"ionisation_energy": 6.9, "electron_affinity": 3.01}, "gap": 3.89}, "one-shot HSE06": {"top": {"ionisation_energy": 6.63, "electron_affinity": 1.54}, "bottom": {"ionisation_energy": 7.65, "electron_affinity": 2.57}, "gap": 5.08}, "HSE06": {"top": {"ionisation_energy": 6.49, "electron_affinity": 1.59}, "bottom": {"ionisation_energy": 7.67, "electron_affinity": 2.76}, "gap": 4.9}}, "the_crystal's_edges": {"r²SCAN+rVV10": {"top": {"ionisation_energy": 6.19, "electron_affinity": 1.81}, "bottom": {"ionisation_energy": 7.22, "electron_affinity": 2.84}, "gap": 4.38}, "one-shot HSE06": {"top": {"ionisation_energy": 6.94, "electron_affinity": 1.33}, "bottom": {"ionisation_energy": 7.97, "electron_affinity": 2.36}, "gap": 5.61}, "HSE06": {"top": {"ionisation_energy": 6.86, "electron_affinity": 1.36}, "bottom": {"ionisation_energy": 8.04, "electron_affinity": 2.53}, "gap": 5.5}}, "change_in_the_crystal's_ionisation_energy_from_the_bare_film_as_the_faces'_mean": {"r²SCAN+rVV10": 0.23, "one-shot HSE06": 0.22, "HSE06": 0.25, "methods_agree_on_the_sign": "yes"}}, "r²SCAN+rVV10_structure": {"about": "Coordinations are Hoppe's effective ones, with their weighted bond lengths. An anion's charge is Bader's, with its hydrogens'. A face's anions are those down to 1.2 Å under its outer layer of cations.", "space_group_within_0.05_A": "P1", "its_cut_leaves_two_like_faces": false, "the_crystal": {"coordination": 6.8, "bond_A": 2.148, "bader_charge_e": 2.68, "anions": ["4 O on 3 cations at 2.12 Å, -1.33 e", "4 O on 4 cations at 2.19 Å, -1.35 e"]}, "layers_of_cations_from_the_top": {"coordination": [5.3, 6.8, 6.6, 6.8, 6.5, 5.6], "bond_A": [2.095, 2.156, 2.147, 2.151, 2.142, 2.093], "bader_charge_e": [2.62, 2.69, 2.67, 2.68, 2.66, 2.63]}, "spacings_between_them_A": [1.607, 1.904, 1.72, 2.001, 1.387], "their_changes_from_the_crystal's_percent": [-10.4, 6.1, -4.1, 11.6, -22.7], "each_face's_anions_and_any_foreign_ones_inside": {"top": ["1 O on 2 cations at 2.07 Å, -1.31 e", "3 O on 3 cations at 2.13 Å, -1.32 e", "1 OH on 2 cations at 2.22 Å, -0.72 e"], "bottom": ["1 O on 2 cations at 1.99 Å, -1.26 e", "3 O on 3 cations at 2.11 Å, -1.30 e", "1 OH on 1 cation at 1.94 Å, -0.64 e"]}, "cell_A": [[5.273, 0.0, 0.0], [0.0, 7.175, 0.0], [0.0, 0.0, 26.2]], "fractional_positions": {"H": "0.0149 0.4089 0.7334; 0.0469 0.8617 0.2666", "O": "0.3960 0.4738 0.7307; 0.2714 0.0001 0.7128; 0.8751 0.3859 0.7102; 0.7383 0.9582 0.7027; 0.1280 0.7120 0.6615; 0.2275 0.2530 0.6431; 0.6343 0.6467 0.6408; 0.7258 0.2196 0.6327; 0.3645 0.9636 0.5966; 0.8691 0.8985 0.5754; 0.2658 0.5089 0.5743; 0.7583 0.4660 0.5632; 0.1269 0.2187 0.5270; 0.6153 0.1289 0.5062; 0.2390 0.7626 0.5040; 0.7386 0.7205 0.4935; 0.8447 0.3792 0.4483; 0.3097 0.4731 0.4450; 0.2504 0.0192 0.4341; 0.7525 0.9732 0.4222; 0.6783 0.6215 0.3784; 0.1704 0.7371 0.3766; 0.2536 0.2559 0.3617; 0.7676 0.2443 0.3593; 0.9878 0.9500 0.2912", "Zr": "0.4560 0.7359 0.7020; 0.5131 0.2199 0.6999; 0.0126 0.9922 0.6461; 0.9655 0.4742 0.6331; 0.4631 0.2345 0.5697; 0.5329 0.7398 0.5642; 0.0317 0.5063 0.5068; 0.9621 0.9871 0.4958; 0.4688 0.7516 0.4290; 0.5251 0.2324 0.4208; 0.0035 0.4751 0.3815; 0.0227 0.0212 0.3624"}}, "notes_on_the_results": {"doubts": ["The bare film that its change counts from is only metastable, 0.50 J/m² over one that has left the phase, in r²SCAN+rVV10."]}, "run_times": ["a crystal's r²SCAN+rVV10 relaxation in VASP, with steps from PET-MAD, 10 runs (12 to 24 atoms): 274 to 1,537 s each on 16 vCPUs (AMD EPYC, Intel Xeon).", "a search of the faces with the learned potential PET-MAD, 5 runs (36 to 39 atoms): 238 to 857 s each on 16 vCPUs (AMD EPYC, Intel Xeon).", "a film's r²SCAN+rVV10 relaxation in VASP, with steps from PET-MAD, 9 runs (36 to 39 atoms): 399 to 2,315 s each on 16 vCPUs (AMD EPYC, Intel Xeon).", "relaxations with the learned potential PET-MAD, 3 runs (36 to 39 atoms): 28 to 54 s each on 8 vCPUs (AMD EPYC, Intel Xeon).", "a film's single points in VASP, in r²SCAN+rVV10, r²SCAN, PBEsol and the LDA, with Bader's charges by critic2, 2 runs (36 to 39 atoms): 364 to 434 s each on 16 vCPUs (AMD EPYC, Intel Xeon).", "a film's one-shot HSE06 single point in VASP, after one in r²SCAN+rVV10, 2 runs (36 to 39 atoms): 416 to 509 s each on 16 vCPUs (AMD EPYC).", "a film's HSE06 single point in VASP, after one in r²SCAN+rVV10, 2 runs (36 to 39 atoms): 2,559 to 3,078 s each on 32 vCPUs (AMD EPYC).", "a crystal's single points in VASP, in r²SCAN+rVV10, r²SCAN, PBEsol and the LDA, with Bader's charges by critic2 (12 atoms): 174 s on 8 vCPUs (AMD EPYC).", "a crystal's one-shot HSE06 single point in VASP, after one in r²SCAN+rVV10, 3 runs (12 atoms): 171 to 197 s each on 8 vCPUs (AMD EPYC).", "a crystal's HSE06 single point in VASP, after one in r²SCAN+rVV10, 3 runs (12 atoms): 850 to 1,197 s each on 32 vCPUs (AMD EPYC).", "a crystal's single points in VASP, in r²SCAN+rVV10, r²SCAN, PBEsol and the LDA, with Bader's charges by critic2, 2 runs (12 atoms): 179 to 240 s each on 16 vCPUs (AMD EPYC).", "a crystal's r²SCAN+rVV10 relaxation in VASP, with steps from PET-MAD, 2 runs (12 atoms): 330 to 446 s each on 8 vCPUs (Intel Xeon).", "a molecule's r²SCAN+rVV10 relaxation in VASP, and its single points in the other functionals (3 atoms): 457 s on 16 vCPUs (AMD EPYC)."]}